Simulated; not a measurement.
{"material": "amorphous Si₀.₉Ga₀.₁O₁.₆₇N₀.₁₉ on 4H-SiC", "family": "amorphous insulators on GaN and silicon carbide", "design": {"channel": "4H-SiC", "host": "Si", "guest": "Ga", "share": 0.1, "nitrogen": 0.1}, "what": "one periodic stack of amorphous Si₀.₉Ga₀.₁O₁.₆₇N₀.₁₉ and 4H-SiC(0001), with two interfaces", "formula": "Ga4C120H24N8O76Si155", "method": "Quenched from the melt with the learned potential PET-MAD, and partly relaxed in r²SCAN with the channel's inner planes held. The barriers use this stack's line-up, HSE06 edges for the channel, and dielectric-dependent PBE0 edges for the vibrating glass. The channel is two mirrored halves, whose backs are capped with hydrogen and face each other across a gap.", "check_against_measurements": {"summary": "Barriers for holes were compared with 18 photoemission values from three groups, mostly of simple oxides on GaN. A change of insulator within one group's values was 0.63 eV off, against 1.03 eV for predicting no change, but among the metal oxides alone it was hardly better than predicting no change. Barriers for electrons failed the same check (1.6 eV off, no better than no change), and oxynitrides, the interface's own dipole and the other properties are unchecked.", "properties": {"barrier for holes": {"bar": "missed, with an error in a change of 0.63 eV, where 0.5 was allowed and predicting no change gives 1.03", "least_change_taken_as_resolved": "0.65 eV"}}, "failed": {"barrier for electrons": "an error in a change of 1.63 eV, against a bar of 0.50 and 1.60 for predicting no change"}}, "known_limit": "Against 12 measured cases on GaN and SiC, ten of this method's conduction edges were within about 0.8 eV, as often high as low. MgO's was about 3 eV too low, and that of an oxide of Al and Ti 1.5 eV too high. So a change in the barrier for electrons between insulators was no better than predicting none.", "caveats": ["By our own rule, a cell is partly crystallised if its cations' strongest Bragg peak is over half a perfect crystal's. Glassy ones have 0.15 to 0.4 of it, and some lie between.", "The hybrid's gaps of these glasses can miss those of real films by about 2 eV either way. Silica's is 9.9 eV against a measured 8.9 (Afanas'ev and Stesmans, 2000), and MgO's barriers on GaN are 2.3 eV for holes and 0.1 for electrons, against a measured 1.2 and 2.8 (Supardan and colleagues, 2019)."], "against_photoemission": "This very pair wasn't compared. In the check's SiO₂ on 4H-SiC, the insulator's conduction edge over the channel's valence edge is 0.13 eV above one group's measured value, and the barrier for holes is 0.88 eV above one group's measured value. Nitrogen moves the valence edge, and this design may miss by another amount.", "quench_ps": 13.8, "partly_crystallised": false, "strongest_bragg_peak_of_the_cations": 0.214, "barriers_ev": {"electrons": 3.107, "holes": 1.925}, "r2scan_gap_at_one_k_point_ev": 0.063, "largest_force_left_ev_angstrom": 0.038, "structure_from_learned_potential": {"lattice_angstrom": [[9.228, 5.328, 0.0], [-9.228, 5.328, 0.0], [0.0, 0.0, 46.916]], "sites_fractional": [["Si", 0.0018, 0.4964, 0.5819], ["Si", 0.1672, 0.828, 0.5845], ["Si", 0.0024, 0.002, 0.5836], ["Si", 0.1663, 0.334, 0.5837], ["Si", 0.3339, 0.664, 0.5822], ["Si", 0.3327, 0.1636, 0.5835], ["Si", 0.4921, 0.496, 0.5833], ["Si", 0.6722, 0.8407, 0.5867], ["Si", 0.4943, 0.9946, 0.5845], ["Si", 0.6633, 0.3382, 0.5864], ["Si", 0.8418, 0.665, 0.5861], ["Si", 0.8299, 0.1664, 0.5839], ["C", 0.1678, 0.6654, 0.5695], ["C", 0.3303, 0.9957, 0.5707], ["C", 0.1681, 0.168, 0.5708], ["C", 0.3308, 0.4982, 0.5685], ["C", 0.5033, 0.8331, 0.5712], ["C", 0.4987, 0.3329, 0.5708], ["C", 0.6698, 0.6674, 0.5749], ["C", 0.8344, 0.0012, 0.5708], ["C", 0.6617, 0.1678, 0.5725], ["C", 0.8326, 0.4979, 0.5711], ["C", 0.0016, 0.8327, 0.5715], ["C", 0.9982, 0.3291, 0.5705], ["Si", 0.167, 0.6668, 0.5298], ["Si", 0.3325, 0.9988, 0.5304], ["Si", 0.167, 0.1672, 0.5304], ["Si", 0.3326, 0.4993, 0.5295], ["Si", 0.5012, 0.8336, 0.5307], ["Si", 0.4999, 0.3331, 0.5305], ["Si", 0.6678, 0.6674, 0.5317], ["Si", 0.8332, 0.0, 0.5305], ["Si", 0.6654, 0.1673, 0.5312], ["Si", 0.8325, 0.4995, 0.5306], ["Si", 0.0001, 0.8328, 0.5308], ["Si", 0.9997, 0.3323, 0.5302], ["C", 0.1667, 0.5, 0.5171], ["C", 0.3333, 0.8333, 0.5171], ["C", 0.1667, 1.0, 0.5171], ["C", 0.3333, 0.3333, 0.5171], ["C", 0.5, 0.6667, 0.5171], ["C", 0.5, 0.1667, 0.5171], ["C", 0.6667, 0.5, 0.5171], ["C", 0.8333, 0.8333, 0.5171], ["C", 0.6667, 1.0, 0.5171], ["C", 0.8333, 0.3333, 0.5171], ["C", 0.0, 0.6667, 0.5171], ["C", 0.0, 0.1667, 0.5171], ["Si", 0.1667, 0.5, 0.4768], ["Si", 0.3333, 0.8333, 0.4768], ["Si", 0.1667, 1.0, 0.4768], ["Si", 0.3333, 0.3333, 0.4768], ["Si", 0.5, 0.6667, 0.4768], ["Si", 0.5, 0.1667, 0.4768], ["Si", 0.6667, 0.5, 0.4768], ["Si", 0.8333, 0.8333, 0.4768], ["Si", 0.6667, 1.0, 0.4768], ["Si", 0.8333, 0.3333, 0.4768], ["Si", 0.0, 0.6667, 0.4768], ["Si", 0.0, 0.1667, 0.4768], ["C", 0.1667, 0.6667, 0.4633], ["C", 0.3333, 0.0, 0.4633], ["C", 0.1667, 0.1667, 0.4633], ["C", 0.3333, 0.5, 0.4633], ["C", 0.5, 0.8333, 0.4633], ["C", 0.5, 0.3333, 0.4633], ["C", 0.6667, 0.6667, 0.4633], ["C", 0.8333, 0.0, 0.4633], ["C", 0.6667, 0.1667, 0.4633], ["C", 0.8333, 0.5, 0.4633], ["C", 0.0, 0.8333, 0.4633], ["C", 0.0, 0.3333, 0.4633], ["Si", 0.1667, 0.6667, 0.4231], ["Si", 0.3333, 0.0, 0.4231], ["Si", 0.1667, 0.1667, 0.4231], ["Si", 0.3333, 0.5, 0.4231], ["Si", 0.5, 0.8333, 0.4231], ["Si", 0.5, 0.3333, 0.4231], ["Si", 0.6667, 0.6667, 0.4231], ["Si", 0.8333, 0.0, 0.4231], ["Si", 0.6667, 0.1667, 0.4231], ["Si", 0.8333, 0.5, 0.4231], ["Si", 0.0, 0.8333, 0.4231], ["Si", 0.0, 0.3333, 0.4231], ["C", 1.0, 0.5, 0.4098], ["C", 0.1667, 0.8333, 0.4098], ["C", 0.0, 0.0, 0.4098], ["C", 0.1667, 0.3333, 0.4098], ["C", 0.3333, 0.6667, 0.4098], ["C", 0.3333, 0.1667, 0.4098], ["C", 0.5, 0.5, 0.4098], ["C", 0.6667, 0.8333, 0.4098], ["C", 0.5, 1.0, 0.4098], ["C", 0.6667, 0.3333, 0.4098], ["C", 0.8333, 0.6667, 0.4098], ["C", 0.8333, 0.1667, 0.4098], ["Si", 1.0, 0.5, 0.3694], ["Si", 0.1667, 0.8333, 0.3694], ["Si", 0.0, 0.0, 0.3694], ["Si", 0.1667, 0.3333, 0.3694], ["Si", 0.3333, 0.6667, 0.3694], ["Si", 0.3333, 0.1667, 0.3694], ["Si", 0.5, 0.5, 0.3694], ["Si", 0.6667, 0.8333, 0.3694], ["Si", 0.5, 1.0, 0.3694], ["Si", 0.6667, 0.3333, 0.3694], ["Si", 0.8333, 0.6667, 0.3694], ["Si", 0.8333, 0.1667, 0.3694], ["C", 0.1667, 0.6667, 0.356], ["C", 0.3333, 0.0, 0.356], ["C", 0.1667, 0.1667, 0.356], ["C", 0.3333, 0.5, 0.356], ["C", 0.5, 0.8333, 0.356], ["C", 0.5, 0.3333, 0.356], ["C", 0.6667, 0.6667, 0.356], ["C", 0.8333, 0.0, 0.356], ["C", 0.6667, 0.1667, 0.356], ["C", 0.8333, 0.5, 0.356], ["C", 0.0, 0.8333, 0.356], ["C", 0.0, 0.3333, 0.356], ["H", 0.1667, 0.6667, 0.3332], ["H", 0.3333, 0.0, 0.3332], ["H", 0.1667, 0.1667, 0.3332], ["H", 0.3333, 0.5, 0.3332], ["H", 0.5, 0.8333, 0.3332], ["H", 0.5, 0.3333, 0.3332], ["H", 0.6667, 0.6667, 0.3332], ["H", 0.8333, 0.0, 0.3332], ["H", 0.6667, 0.1667, 0.3332], ["H", 0.8333, 0.5, 0.3332], ["H", 0.0, 0.8333, 0.3332], ["H", 0.0, 0.3333, 0.3332], ["Si", 0.9872, 0.4978, 0.9961], ["Si", 0.1745, 0.8555, 0.9937], ["Si", 0.0023, 0.0098, 0.0022], ["Si", 0.1687, 0.3395, 0.0004], ["Si", 0.3355, 0.6743, 0.9987], ["Si", 0.3341, 0.1801, 0.0037], ["Si", 0.5155, 0.5125, 0.9969], ["Si", 0.6639, 0.837, 0.0013], ["Si", 0.5032, 0.0041, 0.003], ["Si", 0.6567, 0.3323, 0.0023], ["Si", 0.838, 0.6788, 0.0003], ["Si", 0.8334, 0.1714, 0.0078], ["C", 0.162, 0.6727, 0.0075], ["C", 0.3359, 0.0089, 0.0128], ["C", 0.1649, 0.1747, 0.0162], ["C", 0.3393, 0.5071, 0.0105], ["C", 0.4981, 0.8354, 0.0153], ["C", 0.5005, 0.3453, 0.0151], ["C", 0.671, 0.6753, 0.0137], ["C", 0.8315, 0.0031, 0.0139], ["C", 0.6687, 0.1724, 0.0156], ["C", 0.829, 0.5036, 0.0121], ["C", 0.007, 0.8429, 0.0122], ["C", 0.0014, 0.3409, 0.0126], ["Si", 0.1653, 0.6686, 0.0517], ["Si", 0.3322, 0.9999, 0.0535], ["Si", 0.1666, 0.1681, 0.0551], ["Si", 0.3356, 0.5014, 0.0526], ["Si", 0.499, 0.8326, 0.0545], ["Si", 0.5002, 0.3366, 0.0545], ["Si", 0.6665, 0.6672, 0.0538], ["Si", 0.8328, 0.9997, 0.0549], ["Si", 0.6668, 0.1675, 0.0555], ["Si", 0.833, 0.5011, 0.0532], ["Si", 0.0027, 0.835, 0.0532], ["Si", 0.0009, 0.3356, 0.0542], ["C", 0.1667, 0.5, 0.067], ["C", 0.3333, 0.8333, 0.067], ["C", 0.1667, 1.0, 0.067], ["C", 0.3333, 0.3333, 0.067], ["C", 0.5, 0.6667, 0.067], ["C", 0.5, 0.1667, 0.067], ["C", 0.6667, 0.5, 0.067], ["C", 0.8333, 0.8333, 0.067], ["C", 0.6667, 1.0, 0.067], ["C", 0.8333, 0.3333, 0.067], ["C", 0.0, 0.6667, 0.067], ["C", 0.0, 0.1667, 0.067], ["Si", 0.1667, 0.5, 0.1073], ["Si", 0.3333, 0.8333, 0.1073], ["Si", 0.1667, 1.0, 0.1073], ["Si", 0.3333, 0.3333, 0.1073], ["Si", 0.5, 0.6667, 0.1073], ["Si", 0.5, 0.1667, 0.1073], ["Si", 0.6667, 0.5, 0.1073], ["Si", 0.8333, 0.8333, 0.1073], ["Si", 0.6667, 1.0, 0.1073], ["Si", 0.8333, 0.3333, 0.1073], ["Si", 0.0, 0.6667, 0.1073], ["Si", 0.0, 0.1667, 0.1073], ["C", 0.1667, 0.6667, 0.1208], ["C", 0.3333, 0.0, 0.1208], ["C", 0.1667, 0.1667, 0.1208], ["C", 0.3333, 0.5, 0.1208], ["C", 0.5, 0.8333, 0.1208], ["C", 0.5, 0.3333, 0.1208], ["C", 0.6667, 0.6667, 0.1208], ["C", 0.8333, 0.0, 0.1208], ["C", 0.6667, 0.1667, 0.1208], ["C", 0.8333, 0.5, 0.1208], ["C", 0.0, 0.8333, 0.1208], ["C", 0.0, 0.3333, 0.1208], ["Si", 0.1667, 0.6667, 0.161], ["Si", 0.3333, 0.0, 0.161], ["Si", 0.1667, 0.1667, 0.161], ["Si", 0.3333, 0.5, 0.161], ["Si", 0.5, 0.8333, 0.161], ["Si", 0.5, 0.3333, 0.161], ["Si", 0.6667, 0.6667, 0.161], ["Si", 0.8333, 0.0, 0.161], ["Si", 0.6667, 0.1667, 0.161], ["Si", 0.8333, 0.5, 0.161], ["Si", 0.0, 0.8333, 0.161], ["Si", 0.0, 0.3333, 0.161], ["C", 1.0, 0.5, 0.1743], ["C", 0.1667, 0.8333, 0.1743], ["C", 0.0, 0.0, 0.1743], ["C", 0.1667, 0.3333, 0.1743], ["C", 0.3333, 0.6667, 0.1743], ["C", 0.3333, 0.1667, 0.1743], ["C", 0.5, 0.5, 0.1743], ["C", 0.6667, 0.8333, 0.1743], ["C", 0.5, 1.0, 0.1743], ["C", 0.6667, 0.3333, 0.1743], ["C", 0.8333, 0.6667, 0.1743], ["C", 0.8333, 0.1667, 0.1743], ["Si", 1.0, 0.5, 0.2147], ["Si", 0.1667, 0.8333, 0.2147], ["Si", 0.0, 0.0, 0.2147], ["Si", 0.1667, 0.3333, 0.2147], ["Si", 0.3333, 0.6667, 0.2147], ["Si", 0.3333, 0.1667, 0.2147], ["Si", 0.5, 0.5, 0.2147], ["Si", 0.6667, 0.8333, 0.2147], ["Si", 0.5, 1.0, 0.2147], ["Si", 0.6667, 0.3333, 0.2147], ["Si", 0.8333, 0.6667, 0.2147], ["Si", 0.8333, 0.1667, 0.2147], ["C", 0.1667, 0.6667, 0.2281], ["C", 0.3333, 0.0, 0.2281], ["C", 0.1667, 0.1667, 0.2281], ["C", 0.3333, 0.5, 0.2281], ["C", 0.5, 0.8333, 0.2281], ["C", 0.5, 0.3333, 0.2281], ["C", 0.6667, 0.6667, 0.2281], ["C", 0.8333, 0.0, 0.2281], ["C", 0.6667, 0.1667, 0.2281], ["C", 0.8333, 0.5, 0.2281], ["C", 0.0, 0.8333, 0.2281], ["C", 0.0, 0.3333, 0.2281], ["H", 0.1667, 0.6667, 0.2509], ["H", 0.3333, 0.0, 0.2509], ["H", 0.1667, 0.1667, 0.2509], ["H", 0.3333, 0.5, 0.2509], ["H", 0.5, 0.8333, 0.2509], ["H", 0.5, 0.3333, 0.2509], ["H", 0.6667, 0.6667, 0.2509], ["H", 0.8333, 0.0, 0.2509], ["H", 0.6667, 0.1667, 0.2509], ["H", 0.8333, 0.5, 0.2509], ["H", 0.0, 0.8333, 0.2509], ["H", 0.0, 0.3333, 0.2509], ["Si", 0.5145, 0.8501, 0.9531], ["Si", 0.8023, 0.5881, 0.8448], ["O", 0.073, 0.1823, 0.7102], ["O", 0.4551, 0.321, 0.6614], ["O", 0.4179, 0.1578, 0.8675], ["O", 0.1871, 0.1294, 0.6629], ["O", 0.7764, 0.1966, 0.8059], ["O", 0.3329, 0.2335, 0.7342], ["O", 0.7237, 0.22, 0.9333], ["N", 0.174, 0.1667, 0.8588], ["Si", 0.9879, 0.0645, 0.8521], ["Si", 0.8394, 0.3953, 0.933], ["O", 0.4279, 0.4371, 0.8358], ["O", 0.1815, 0.1224, 0.9254], ["O", 0.9051, 0.5201, 0.7159], ["O", 0.184, 0.5803, 0.7014], ["O", 0.9354, 0.928, 0.8746], ["O", 0.3684, 0.7042, 0.9643], ["O", 0.6544, 0.3623, 0.6213], ["Si", 0.2496, 0.0118, 0.9284], ["O", 0.2378, 0.4118, 0.7459], ["Ga", 0.6019, 0.1592, 0.7925], ["O", 0.1927, 0.9024, 0.9584], ["O", 0.1386, 0.6202, 0.8827], ["O", 0.8487, 0.5401, 0.8747], ["O", 0.7735, 0.6777, 0.7027], ["Si", 0.0106, 0.4959, 0.6938], ["O", 0.8804, 0.6404, 0.7706], ["O", 0.7863, 0.0184, 0.7155], ["Si", 0.0488, 0.0329, 0.7886], ["Si", 0.2598, 0.5965, 0.8667], ["O", 0.8833, 0.6592, 0.621], ["O", 0.0119, 0.5041, 0.6165], ["N", 0.9, 0.0674, 0.6637], ["O", 0.9417, 0.4524, 0.9626], ["O", 0.4162, 0.6879, 0.8805], ["Si", 0.3419, 0.1588, 0.6519], ["O", 0.4257, 0.108, 0.9287], ["O", 0.2101, 0.0584, 0.7951], ["Si", 0.7186, 0.6078, 0.9419], ["O", 0.48, 0.9499, 0.8692], ["O", 0.1766, 0.3552, 0.6189], ["O", 0.4712, 0.9701, 0.6186], ["O", 0.1579, 0.7965, 0.6198], ["Si", 0.49, 0.3166, 0.7516], ["O", 0.6184, 0.4326, 0.7304], ["O", 0.6943, 0.8776, 0.6218], ["Si", 0.7737, 0.7943, 0.8834], ["O", 0.3132, 0.1972, 0.9701], ["O", 0.844, 0.6972, 0.9659], ["N", 0.9459, 0.6823, 0.8255], ["Si", 0.9716, 0.4955, 0.8762], ["O", 0.3311, 0.5272, 0.6648], ["O", 0.3336, 0.6445, 0.6168], ["O", 0.6858, 0.8808, 0.8822], ["O", 0.4873, 0.7206, 0.7057], ["Si", 0.9173, 0.1487, 0.6968], ["Si", 0.0081, 0.6655, 0.7946], ["Ga", 0.8136, 0.7156, 0.6644], ["O", 0.1578, 0.3204, 0.9652], ["O", 0.602, 0.2834, 0.9701], ["Ga", 0.6736, 0.8173, 0.7189], ["O", 0.9878, 0.8664, 0.6644], ["O", 0.2411, 0.6248, 0.8334], ["O", 0.0123, 0.5965, 0.6655], ["Si", 0.5563, 0.4816, 0.8112], ["O", 0.0142, 0.0394, 0.9682], ["O", 0.886, 0.1364, 0.8556], ["Si", 0.8264, 0.2322, 0.8393], ["O", 0.095, 0.1644, 0.7658], ["O", 0.669, 0.6514, 0.8013], ["O", 0.7174, 0.4345, 0.6769], ["O", 0.3334, 0.1498, 0.6176], ["O", 0.6799, 0.2044, 0.8558], ["O", 0.7413, 0.7178, 0.9159], ["Si", 0.2615, 0.954, 0.8104], ["Si", 0.7511, 0.5138, 0.7085], ["O", 0.7497, 0.4817, 0.9312], ["Si", 0.3453, 0.6582, 0.686], ["Si", 0.7581, 0.0293, 0.6413], ["Si", 0.7851, 0.7245, 0.7744], ["O", 0.9402, 0.3161, 0.6926], ["O", 0.5145, 0.8785, 0.9204], ["Si", 0.2559, 0.3449, 0.8448], ["O", 0.5519, 0.2103, 0.7607], ["N", 0.4581, 0.3897, 0.7819], ["Si", 0.5658, 0.1519, 0.9477], ["O", 0.6287, 0.0159, 0.6617], ["O", 0.5653, 0.5332, 0.9624], ["O", 0.3609, 0.7934, 0.6666], ["N", 0.449, 0.0461, 0.8167], ["O", 0.3922, 0.0501, 0.6647], ["N", 0.5264, 0.0027, 0.9676], ["O", 0.2292, 0.4315, 0.8706], ["Si", 0.4584, 0.9523, 0.6531], ["O", 0.4488, 0.4745, 0.617], ["O", 0.2034, 0.9482, 0.8967], ["Si", 0.3221, 0.4993, 0.6312], ["Si", 0.0247, 0.0224, 0.6522], ["Si", 0.1005, 0.4806, 0.8191], ["Si", 0.5268, 0.8538, 0.8868], ["Si", 0.1854, 0.2473, 0.7361], ["O", 0.1775, 0.8067, 0.7916], ["Si", 0.5084, 0.0925, 0.8515], ["O", 0.0421, 0.5289, 0.7918], ["O", 0.8182, 0.1625, 0.6186], ["O", 0.6487, 0.5946, 0.6479], ["Si", 0.1632, 0.1765, 0.9556], ["O", 0.0087, 0.0098, 0.6179], ["O", 0.6519, 0.8391, 0.9664], ["Ga", 0.2789, 0.3874, 0.7824], ["O", 0.6786, 0.7294, 0.7507], ["O", 0.6681, 0.4441, 0.8281], ["N", 0.9649, 0.4064, 0.8451], ["O", 0.9735, 0.0309, 0.8184], ["Si", 0.0244, 0.6441, 0.6326], ["O", 0.2019, 0.9312, 0.8431], ["O", 0.9361, 0.407, 0.9063], ["N", 0.169, 0.3643, 0.8146], ["Si", 0.2418, 0.052, 0.8675], ["O", 0.9213, 0.8896, 0.7746], ["O", 0.7216, 0.67, 0.8599], ["Si", 0.6167, 0.4287, 0.65]]}, "structure_after_r2scan": {"lattice_angstrom": [[9.228, 5.328, 0.0], [-9.228, 5.328, 0.0], [0.0, 0.0, 46.916]], "sites_fractional": [["Si", 0.002, 0.4946, 0.5821], ["Si", 0.1668, 0.8258, 0.5844], ["Si", 0.002, 0.9978, 0.5836], ["Si", 0.1697, 0.3332, 0.5839], ["Si", 0.3341, 0.6625, 0.582], ["Si", 0.3327, 0.1613, 0.5834], ["Si", 0.4967, 0.4978, 0.5833], ["Si", 0.6714, 0.8368, 0.5856], ["Si", 0.4945, 0.9922, 0.5843], ["Si", 0.6641, 0.3344, 0.5866], ["Si", 0.842, 0.663, 0.5851], ["Si", 0.831, 0.1627, 0.5843], ["C", 0.1679, 0.6634, 0.5694], ["C", 0.3309, 0.9941, 0.5705], ["C", 0.1677, 0.1655, 0.571], ["C", 0.3331, 0.4972, 0.5686], ["C", 0.5028, 0.8311, 0.5708], ["C", 0.4995, 0.3316, 0.5712], ["C", 0.6714, 0.6664, 0.5736], ["C", 0.8353, 0.999, 0.5705], ["C", 0.6632, 0.1652, 0.5727], ["C", 0.8324, 0.4945, 0.5707], ["C", 0.0024, 0.8313, 0.5709], ["C", 0.9995, 0.3274, 0.571], ["Si", 0.1671, 0.6666, 0.5299], ["Si", 0.3323, 0.9982, 0.5305], ["Si", 0.1668, 0.1668, 0.5306], ["Si", 0.3329, 0.4991, 0.5296], ["Si", 0.5009, 0.8331, 0.5306], ["Si", 0.5001, 0.333, 0.5308], ["Si", 0.6681, 0.6672, 0.5315], ["Si", 0.8334, 0.9997, 0.5306], ["Si", 0.6657, 0.1668, 0.5314], ["Si", 0.8323, 0.4986, 0.5307], ["Si", 0.0005, 0.8328, 0.5307], ["Si", 0.9999, 0.3319, 0.5305], ["C", 0.1667, 0.5, 0.5171], ["C", 0.3333, 0.8333, 0.5171], ["C", 0.1667, 1.0, 0.5171], ["C", 0.3333, 0.3333, 0.5171], ["C", 0.5, 0.6667, 0.5171], ["C", 0.5, 0.1667, 0.5171], ["C", 0.6667, 0.5, 0.5171], ["C", 0.8333, 0.8333, 0.5171], ["C", 0.6667, 1.0, 0.5171], ["C", 0.8333, 0.3333, 0.5171], ["C", 0.0, 0.6667, 0.5171], ["C", 0.0, 0.1667, 0.5171], ["Si", 0.1667, 0.5, 0.4768], ["Si", 0.3333, 0.8333, 0.4768], ["Si", 0.1667, 1.0, 0.4768], ["Si", 0.3333, 0.3333, 0.4768], ["Si", 0.5, 0.6667, 0.4768], ["Si", 0.5, 0.1667, 0.4768], ["Si", 0.6667, 0.5, 0.4768], ["Si", 0.8333, 0.8333, 0.4768], ["Si", 0.6667, 1.0, 0.4768], ["Si", 0.8333, 0.3333, 0.4768], ["Si", 0.0, 0.6667, 0.4768], ["Si", 0.0, 0.1667, 0.4768], ["C", 0.1667, 0.6667, 0.4633], ["C", 0.3333, 0.0, 0.4633], ["C", 0.1667, 0.1667, 0.4633], ["C", 0.3333, 0.5, 0.4633], ["C", 0.5, 0.8333, 0.4633], ["C", 0.5, 0.3333, 0.4633], ["C", 0.6667, 0.6667, 0.4633], ["C", 0.8333, 0.0, 0.4633], ["C", 0.6667, 0.1667, 0.4633], ["C", 0.8333, 0.5, 0.4633], ["C", 0.0, 0.8333, 0.4633], ["C", 0.0, 0.3333, 0.4633], ["Si", 0.1667, 0.6667, 0.4231], ["Si", 0.3333, 0.0, 0.4231], ["Si", 0.1667, 0.1667, 0.4231], ["Si", 0.3333, 0.5, 0.4231], ["Si", 0.5, 0.8333, 0.4231], ["Si", 0.5, 0.3333, 0.4231], ["Si", 0.6667, 0.6667, 0.4231], ["Si", 0.8333, 0.0, 0.4231], ["Si", 0.6667, 0.1667, 0.4231], ["Si", 0.8333, 0.5, 0.4231], ["Si", 0.0, 0.8333, 0.4231], ["Si", 0.0, 0.3333, 0.4231], ["C", 1.0, 0.5, 0.4098], ["C", 0.1667, 0.8333, 0.4098], ["C", 0.0, 0.0, 0.4098], ["C", 0.1667, 0.3333, 0.4098], ["C", 0.3333, 0.6667, 0.4098], ["C", 0.3333, 0.1667, 0.4098], ["C", 0.5, 0.5, 0.4098], ["C", 0.6667, 0.8333, 0.4098], ["C", 0.5, 1.0, 0.4098], ["C", 0.6667, 0.3333, 0.4098], ["C", 0.8333, 0.6667, 0.4098], ["C", 0.8333, 0.1667, 0.4098], ["Si", 1.0, 0.5, 0.3694], ["Si", 0.1667, 0.8333, 0.3694], ["Si", 0.0, 0.0, 0.3694], ["Si", 0.1667, 0.3333, 0.3694], ["Si", 0.3333, 0.6667, 0.3694], ["Si", 0.3333, 0.1667, 0.3694], ["Si", 0.5, 0.5, 0.3694], ["Si", 0.6667, 0.8333, 0.3694], ["Si", 0.5, 1.0, 0.3694], ["Si", 0.6667, 0.3333, 0.3694], ["Si", 0.8333, 0.6667, 0.3694], ["Si", 0.8333, 0.1667, 0.3694], ["C", 0.1667, 0.6667, 0.356], ["C", 0.3333, 0.0, 0.356], ["C", 0.1667, 0.1667, 0.356], ["C", 0.3333, 0.5, 0.356], ["C", 0.5, 0.8333, 0.356], ["C", 0.5, 0.3333, 0.356], ["C", 0.6667, 0.6667, 0.356], ["C", 0.8333, 0.0, 0.356], ["C", 0.6667, 0.1667, 0.356], ["C", 0.8333, 0.5, 0.356], ["C", 0.0, 0.8333, 0.356], ["C", 0.0, 0.3333, 0.356], ["H", 0.1667, 0.6667, 0.3332], ["H", 0.3333, 0.0, 0.3332], ["H", 0.1667, 0.1667, 0.3332], ["H", 0.3333, 0.5, 0.3332], ["H", 0.5, 0.8333, 0.3332], ["H", 0.5, 0.3333, 0.3332], ["H", 0.6667, 0.6667, 0.3332], ["H", 0.8333, 0.0, 0.3332], ["H", 0.6667, 0.1667, 0.3332], ["H", 0.8333, 0.5, 0.3332], ["H", 0.0, 0.8333, 0.3332], ["H", 0.0, 0.3333, 0.3332], ["Si", 0.986, 0.4922, 0.9959], ["Si", 0.1723, 0.8498, 0.9938], ["Si", 0.0001, 0.0054, 0.0017], ["Si", 0.1675, 0.3355, 0.9998], ["Si", 0.3343, 0.6699, 0.9984], ["Si", 0.3325, 0.1751, 0.0031], ["Si", 0.5139, 0.5072, 0.9969], ["Si", 0.6638, 0.833, 0.0012], ["Si", 0.5016, 0.9994, 0.0024], ["Si", 0.6537, 0.3261, 0.0017], ["Si", 0.8361, 0.6736, 0.9997], ["Si", 0.8323, 0.1679, 0.0056], ["C", 0.161, 0.6685, 0.0074], ["C", 0.3344, 0.0048, 0.0128], ["C", 0.1639, 0.1707, 0.0159], ["C", 0.338, 0.5032, 0.0104], ["C", 0.4971, 0.8315, 0.0151], ["C", 0.4988, 0.3405, 0.0149], ["C", 0.67, 0.671, 0.0137], ["C", 0.8306, 0.9993, 0.014], ["C", 0.6666, 0.168, 0.0154], ["C", 0.8274, 0.499, 0.0117], ["C", 0.0048, 0.8386, 0.012], ["C", 0.0016, 0.338, 0.0127], ["Si", 0.1649, 0.6674, 0.0516], ["Si", 0.3322, 0.9995, 0.0533], ["Si", 0.1662, 0.1676, 0.0547], ["Si", 0.3352, 0.5004, 0.0524], ["Si", 0.499, 0.8322, 0.0543], ["Si", 0.4999, 0.3358, 0.0542], ["Si", 0.6665, 0.6666, 0.0536], ["Si", 0.8326, 0.9997, 0.0545], ["Si", 0.667, 0.1669, 0.055], ["Si", 0.8323, 0.4999, 0.0529], ["Si", 0.0021, 0.8343, 0.0529], ["Si", 0.0004, 0.3343, 0.0537], ["C", 0.1667, 0.5, 0.067], ["C", 0.3333, 0.8333, 0.067], ["C", 0.1667, 1.0, 0.067], ["C", 0.3333, 0.3333, 0.067], ["C", 0.5, 0.6667, 0.067], ["C", 0.5, 0.1667, 0.067], ["C", 0.6667, 0.5, 0.067], ["C", 0.8333, 0.8333, 0.067], ["C", 0.6667, 1.0, 0.067], ["C", 0.8333, 0.3333, 0.067], ["C", 0.0, 0.6667, 0.067], ["C", 0.0, 0.1667, 0.067], ["Si", 0.1667, 0.5, 0.1073], ["Si", 0.3333, 0.8333, 0.1073], ["Si", 0.1667, 1.0, 0.1073], ["Si", 0.3333, 0.3333, 0.1073], ["Si", 0.5, 0.6667, 0.1073], ["Si", 0.5, 0.1667, 0.1073], ["Si", 0.6667, 0.5, 0.1073], ["Si", 0.8333, 0.8333, 0.1073], ["Si", 0.6667, 1.0, 0.1073], ["Si", 0.8333, 0.3333, 0.1073], ["Si", 0.0, 0.6667, 0.1073], ["Si", 0.0, 0.1667, 0.1073], ["C", 0.1667, 0.6667, 0.1208], ["C", 0.3333, 0.0, 0.1208], ["C", 0.1667, 0.1667, 0.1208], ["C", 0.3333, 0.5, 0.1208], ["C", 0.5, 0.8333, 0.1208], ["C", 0.5, 0.3333, 0.1208], ["C", 0.6667, 0.6667, 0.1208], ["C", 0.8333, 0.0, 0.1208], ["C", 0.6667, 0.1667, 0.1208], ["C", 0.8333, 0.5, 0.1208], ["C", 0.0, 0.8333, 0.1208], ["C", 0.0, 0.3333, 0.1208], ["Si", 0.1667, 0.6667, 0.161], ["Si", 0.3333, 0.0, 0.161], ["Si", 0.1667, 0.1667, 0.161], ["Si", 0.3333, 0.5, 0.161], ["Si", 0.5, 0.8333, 0.161], ["Si", 0.5, 0.3333, 0.161], ["Si", 0.6667, 0.6667, 0.161], ["Si", 0.8333, 0.0, 0.161], ["Si", 0.6667, 0.1667, 0.161], ["Si", 0.8333, 0.5, 0.161], ["Si", 0.0, 0.8333, 0.161], ["Si", 0.0, 0.3333, 0.161], ["C", 1.0, 0.5, 0.1743], ["C", 0.1667, 0.8333, 0.1743], ["C", 0.0, 0.0, 0.1743], ["C", 0.1667, 0.3333, 0.1743], ["C", 0.3333, 0.6667, 0.1743], ["C", 0.3333, 0.1667, 0.1743], ["C", 0.5, 0.5, 0.1743], ["C", 0.6667, 0.8333, 0.1743], ["C", 0.5, 1.0, 0.1743], ["C", 0.6667, 0.3333, 0.1743], ["C", 0.8333, 0.6667, 0.1743], ["C", 0.8333, 0.1667, 0.1743], ["Si", 1.0, 0.5, 0.2147], ["Si", 0.1667, 0.8333, 0.2147], ["Si", 0.0, 0.0, 0.2147], ["Si", 0.1667, 0.3333, 0.2147], ["Si", 0.3333, 0.6667, 0.2147], ["Si", 0.3333, 0.1667, 0.2147], ["Si", 0.5, 0.5, 0.2147], ["Si", 0.6667, 0.8333, 0.2147], ["Si", 0.5, 1.0, 0.2147], ["Si", 0.6667, 0.3333, 0.2147], ["Si", 0.8333, 0.6667, 0.2147], ["Si", 0.8333, 0.1667, 0.2147], ["C", 0.1667, 0.6667, 0.2281], ["C", 0.3333, 0.0, 0.2281], ["C", 0.1667, 0.1667, 0.2281], ["C", 0.3333, 0.5, 0.2281], ["C", 0.5, 0.8333, 0.2281], ["C", 0.5, 0.3333, 0.2281], ["C", 0.6667, 0.6667, 0.2281], ["C", 0.8333, 0.0, 0.2281], ["C", 0.6667, 0.1667, 0.2281], ["C", 0.8333, 0.5, 0.2281], ["C", 0.0, 0.8333, 0.2281], ["C", 0.0, 0.3333, 0.2281], ["H", 0.1667, 0.6667, 0.2509], ["H", 0.3333, 0.0, 0.2509], ["H", 0.1667, 0.1667, 0.2509], ["H", 0.3333, 0.5, 0.2509], ["H", 0.5, 0.8333, 0.2509], ["H", 0.5, 0.3333, 0.2509], ["H", 0.6667, 0.6667, 0.2509], ["H", 0.8333, 0.0, 0.2509], ["H", 0.6667, 0.1667, 0.2509], ["H", 0.8333, 0.5, 0.2509], ["H", 0.0, 0.8333, 0.2509], ["H", 0.0, 0.3333, 0.2509], ["Si", 0.513, 0.8401, 0.9529], ["Si", 0.7862, 0.5522, 0.8441], ["O", 0.06, 0.147, 0.7101], ["O", 0.4504, 0.3158, 0.66], ["O", 0.4052, 0.1224, 0.8662], ["O", 0.1805, 0.1159, 0.6622], ["O", 0.7638, 0.1613, 0.8052], ["O", 0.3185, 0.19, 0.7331], ["O", 0.718, 0.2078, 0.9332], ["N", 0.1615, 0.1306, 0.8573], ["Si", 0.9758, 0.0293, 0.8508], ["Si", 0.8375, 0.3817, 0.9332], ["O", 0.4151, 0.4023, 0.8346], ["O", 0.1793, 0.1128, 0.9248], ["O", 0.8974, 0.464, 0.7173], ["O", 0.1764, 0.5674, 0.6985], ["O", 0.9216, 0.8923, 0.8731], ["O", 0.3661, 0.6956, 0.9641], ["O", 0.6563, 0.3502, 0.6218], ["Si", 0.244, 0.9994, 0.9284], ["O", 0.2284, 0.3736, 0.7452], ["Ga", 0.5856, 0.1155, 0.7926], ["O", 0.1888, 0.893, 0.9585], ["O", 0.1277, 0.5902, 0.8809], ["O", 0.8374, 0.5072, 0.8735], ["O", 0.7881, 0.6271, 0.7083], ["Si", 0.004, 0.4702, 0.6922], ["O", 0.8663, 0.6021, 0.7692], ["O", 0.7741, 0.0152, 0.7159], ["Si", 0.037, 0.993, 0.788], ["Si", 0.2488, 0.5614, 0.8665], ["O", 0.8829, 0.6555, 0.619], ["O", 0.0132, 0.5024, 0.6168], ["N", 0.8888, 0.0373, 0.6639], ["O", 0.9401, 0.4418, 0.9625], ["O", 0.4004, 0.6516, 0.8824], ["Si", 0.3376, 0.1521, 0.6516], ["O", 0.4207, 0.0957, 0.9278], ["O", 0.1961, 0.0153, 0.7948], ["Si", 0.7145, 0.5933, 0.9418], ["O", 0.459, 0.9091, 0.869], ["O", 0.1905, 0.3567, 0.6189], ["O", 0.4683, 0.9645, 0.6182], ["O", 0.1554, 0.7923, 0.6197], ["Si", 0.4714, 0.2641, 0.7518], ["O", 0.6085, 0.3812, 0.7326], ["O", 0.6874, 0.8666, 0.6206], ["Si", 0.7592, 0.7619, 0.8817], ["O", 0.3106, 0.1895, 0.9694], ["O", 0.8412, 0.6883, 0.9652], ["N", 0.9256, 0.6498, 0.8235], ["Si", 0.9609, 0.4636, 0.8755], ["O", 0.3451, 0.5327, 0.6647], ["O", 0.3332, 0.6432, 0.6165], ["O", 0.6689, 0.845, 0.8785], ["O", 0.475, 0.7227, 0.7077], ["Si", 0.9118, 0.1282, 0.6959], ["Si", 0.9927, 0.6262, 0.7936], ["Ga", 0.8369, 0.6835, 0.6725], ["O", 0.1582, 0.315, 0.9645], ["O", 0.5939, 0.2719, 0.9697], ["Ga", 0.6539, 0.8225, 0.7227], ["O", 0.9928, 0.8481, 0.6647], ["O", 0.232, 0.5876, 0.8329], ["O", 0.9876, 0.5822, 0.6657], ["Si", 0.541, 0.4407, 0.8098], ["O", 0.0119, 0.0341, 0.9676], ["O", 0.8757, 0.1023, 0.8543], ["Si", 0.8136, 0.1968, 0.8386], ["O", 0.0861, 0.1268, 0.7656], ["O", 0.6498, 0.6082, 0.7978], ["O", 0.6996, 0.377, 0.6795], ["O", 0.3306, 0.1434, 0.6173], ["O", 0.6654, 0.164, 0.855], ["O", 0.7295, 0.6945, 0.9148], ["Si", 0.2464, 0.9116, 0.8108], ["Si", 0.7427, 0.458, 0.7111], ["O", 0.75, 0.47, 0.931], ["Si", 0.3421, 0.6554, 0.6855], ["Si", 0.7544, 0.0136, 0.6409], ["Si", 0.7723, 0.6892, 0.7721], ["O", 0.949, 0.2962, 0.6877], ["O", 0.5182, 0.8597, 0.9198], ["Si", 0.2438, 0.3097, 0.8441], ["O", 0.5227, 0.1482, 0.7601], ["N", 0.4398, 0.339, 0.7817], ["Si", 0.5601, 0.1412, 0.9473], ["O", 0.6261, 0.0058, 0.661], ["O", 0.5632, 0.5225, 0.9624], ["O", 0.3559, 0.7882, 0.6659], ["N", 0.4339, 0.0021, 0.8166], ["O", 0.3932, 0.047, 0.6641], ["N", 0.5214, 0.9919, 0.9668], ["O", 0.218, 0.3963, 0.87], ["Si", 0.457, 0.9474, 0.6526], ["O", 0.4696, 0.4954, 0.6175], ["O", 0.192, 0.9254, 0.8976], ["Si", 0.3333, 0.504, 0.6312], ["Si", 0.0183, 0.9995, 0.6524], ["Si", 0.0889, 0.4439, 0.8188], ["Si", 0.5133, 0.8192, 0.8866], ["Si", 0.1745, 0.2088, 0.7357], ["O", 0.1629, 0.7649, 0.7916], ["Si", 0.4936, 0.0525, 0.8512], ["O", 0.0269, 0.49, 0.7917], ["O", 0.8205, 0.1513, 0.619], ["O", 0.6738, 0.5768, 0.6532], ["Si", 0.1613, 0.1697, 0.9549], ["O", 0.0038, 0.9948, 0.618], ["O", 0.6507, 0.8314, 0.9664], ["Ga", 0.2627, 0.3431, 0.782], ["O", 0.6717, 0.7113, 0.7486], ["O", 0.6557, 0.4086, 0.827], ["N", 0.9517, 0.3716, 0.8447], ["O", 0.9578, 0.9916, 0.8173], ["Si", 0.0186, 0.6406, 0.6323], ["O", 0.1863, 0.8914, 0.8435], ["O", 0.9317, 0.3854, 0.9067], ["N", 0.1545, 0.3262, 0.814], ["Si", 0.2294, 0.0181, 0.867], ["O", 0.912, 0.8523, 0.773], ["O", 0.7056, 0.6343, 0.8588], ["Si", 0.6212, 0.407, 0.6523]]}, "definitions": "The barrier for holes is the channel's valence edge less the insulator's, and that for electrons is the insulator's conduction edge less the channel's. By our own rule, the glass's valence edge passes over one filled level for every 20 anions, which in oxides usually puts it 0.2 to 0.7 eV under the highest, and with nitrogen can put it further. Its conduction edge passes over up to as many empty levels that are spread over fewer than ten atoms.", "run_times": ["r²SCAN and HSE06 on the channel's crystal (8 atoms): 8 s on 16 vCPUs (Intel Xeon).", "melt, quench and vibrations of the glass with PET-MAD, 6 runs (117 atoms): 2,548 to 3,934 s each on 4 vCPUs (AMD EPYC).", "r²SCAN relaxation of the glass in the DFT code, 6 runs (117 atoms): 154 to 211 s each on 16 vCPUs (AMD EPYC).", "levels of the glass in the DFT code, once with HSE06 and twice with dielectric-dependent PBE0, 6 runs (117 atoms): 202 to 371 s each on 16 vCPUs (AMD EPYC).", "melt and quench of the insulator on the channel with PET-MAD, 10 runs (291 atoms): 1,149 to 1,743 s each on 16 vCPUs (AMD EPYC, Intel Xeon).", "r²SCAN relaxation of the stack in the DFT code, 10 runs (387 atoms): 165 to 654 s each on 16 vCPUs (AMD EPYC, Intel Xeon)."]}